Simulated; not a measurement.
{"step": "N2H4* → 2 NH2*", "covered_by": "acac*, 5 in the cell, or 3.1 a nm²", "abbreviations": {"acac": "acetylacetonate, C5H7O2"}, "face": "Ir(111)", "about": "Part of a network of reactions for the thermal atomic layer deposition of Ir on itself. The slab was cut from the crystal at rev-vdW-DF2's lattice (a = 3.859 Å), and is 11.1 Å thick, with its lowest 67% of atoms held. In rev-vdW-DF2's tests of this slab with Cl, CO and an adatom, a finer k-mesh than the energies' moved an energy of adsorption by up to 0.02 eV (1.0%), a wider cell (where the site was the same) by 0.05 eV (2.3%), and more held layers by 0.06 eV (2.9%), where the percentages are of those energies' mean size.", "method": "Plane-wave PAW DFT in our DFT code. rev-vdW-DF2 made the structures and vibrations, from starts that learned potentials proposed, and r²SCAN+rVV10, optB88-vdW and RPBE are single points on those structures. optB88-vdW is close kin to rev-vdW-DF2, so their agreement shows little. RPBE has no dispersion, so it binds large fragments too weakly, to the slab and to each other. A star marks what is adsorbed. Energies are electronic, with no zero-point energy unless they say so. PET-MAD ran with D3 dispersion. The slab is Ir150, with its lowest 100 atoms held, in a cell of 1.61 nm² by 30 Å, with a dipole correction. Its k-mesh is 2×2 shifted for structures and 3×3 shifted for energies, which are extrapolated from a Gaussian smearing of 0.2 eV. Each energy had a search for lower electronic states. rev-vdW-DF2's also tested for a magnet, and the other methods have spin only where it found one. In a bond or a structure the slab's atoms are marked (s) and the layer's (l), and z is from the slab's highest atom under the layer alone. Atoms count as bonded within 1.22 times the sum of their covalent radii plus 0.1 Å, and hollows of different stacking aren't told apart. Wavenumbers are with the slab held still, so by the reduced mass the stretch of a bond to one of its atoms is too low, by up to about half where that atom is much the lighter. The layer is held still too, so the stretch of a heavy atom's bond to one of its light atoms can be several times too low. The layer's copies are spectators, and whatever the equation names is added to them. Every structure has that same count, which stay whole on the slab but are arranged anew, and its energy is taken against the layer alone, as its own search arranged it, which needn't be the lowest way. What is added can squeeze the spectators into the rest of a small cell, which can cost more than on a wide face at this coverage. Only a metal atom that is added, bare or in a complex, may bond to spectators, and not if one of its ligands is their like. Any other bond to one counts as another species, and so as another step. Whether such a layer would form, or last at a process's temperature, isn't tested here. Each reactant and product is at its lowest found, in a cell of its own with the whole layer.", "the_layer_alone_in_rev-vdW-DF2": {"copies_by_their_bonds": {"C to 1 Ir; O to 1 Ir (×2)": 3, "C to 1 Ir (×2); O to 1 Ir (×2)": 2}}, "search": "The learned potential PET-MAD began 18 scans and 40 guesses with the bonds half made, tried tops in 96 further arrangements of the spectators, and refined the lowest. DFT tried 3 of its lowest paths, and a lower one may exist. Moves between sites, of the spectators too, are taken to be faster than the step.", "known_errors": ["Against 15 barriers of small molecules on Ru, Rh, Ir and NiAl, derived from measurements (three are those of functionals that match molecular beams, one of them RPBE), the mean absolute error was 0.41 eV (46% of the mean size) in rev-vdW-DF2, 0.50 (55%) in r²SCAN+rVV10, 0.35 (39%) in optB88-vdW and 0.16 (18%) in RPBE. On average rev-vdW-DF2 put the 7 from the gas 0.56 eV (77%) too low, the 5 splittings on the surface 0.29 eV (31%) too low and the 3 recombinations 0.28 eV (22%) too high. In rev-vdW-DF2, 29 differences between them of over 0.2 eV (0.87 on average) were 58% off, and 86% had the right sign. So rev-vdW-DF2 missed our pass mark (0.2 eV and 25%, with differences under 50% off and 85% right in sign). RPBE met it. Trends between faces are barely tested. No measured case had a halogen, a precursor or a large ligand, or was on Mo or a silicide.", "That check is of clean faces. Among spectators only two values were checked, water's binding among O on Ru and CO's barrier to burning among O on Rh (with 0.44 of a layer, against the measured 0.5), and the mean absolute error was 0.18 eV (20% of the mean size) in rev-vdW-DF2, 0.33 (37%) in r²SCAN+rVV10, 0.18 (21%) in optB88-vdW and 0.27 (30%) in RPBE. These are too few for a pass.", "A lower arrangement may exist. A fragment that is no step's reactant has seldom had such a start.", "Of 161 random states and tops on covered faces, a search twice as long from another seed found one lower by over 0.1 eV for 29 (18%), by 1.12 eV at most, and only a higher one for 25. It found one for 1 of the 2 that had none.", "In 14 random cases with no spin in the narrower cells, VASP's r²SCAN+rVV10 gave the saddles' heights over their two ends within 0.008 eV of this program's on average (1.0% of their mean size), and 0.04 eV at worst."], "outcome": "The top is a saddle that was converged on DFT's forces, with a negative curvature along its mode. DFT relaxations from its two sides gave the structures before and after it. Those could stop at 0.05 eV/Å, so either may be a shelf and no true minimum.", "top_above_the_reactants_eV": {"covered": {"rev-vdW-DF2": 0.59, "r²SCAN+rVV10": 0.61, "optB88-vdW": 0.6, "RPBE": 0.81, "range": "0.22 eV, 34% of their mean size (0.02 eV without RPBE)"}, "clean": {"rev-vdW-DF2": 0.23, "r²SCAN+rVV10": 0.32, "optB88-vdW": 0.18, "RPBE": 0.2}}, "top_above_the_free_molecule_eV": {"covered": {"r²SCAN+rVV10": -1.25, "optB88-vdW": -0.86, "RPBE": 0.84, "signs": "differ, but only by RPBE's"}, "clean": {"rev-vdW-DF2": -1.5, "r²SCAN+rVV10": -1.67, "optB88-vdW": -1.46, "RPBE": -0.54}}, "top_above_the_products_eV": {"covered": {"rev-vdW-DF2": 0.35, "r²SCAN+rVV10": 0.51, "optB88-vdW": 0.57, "RPBE": 0.86, "range": "0.51 eV, 89% of their mean size (0.22 eV without RPBE)"}, "clean": {"rev-vdW-DF2": 1.4, "r²SCAN+rVV10": 1.59, "optB88-vdW": 1.36, "RPBE": 1.32}}, "reaction_energy_eV": {"covered": {"rev-vdW-DF2": 0.24, "r²SCAN+rVV10": 0.1, "optB88-vdW": 0.03, "RPBE": -0.05, "range": "0.29 eV, 276% of their mean size (0.21 eV without RPBE)", "signs": "differ, but only by RPBE's"}, "clean": {"rev-vdW-DF2": -1.17, "r²SCAN+rVV10": -1.27, "optB88-vdW": -1.18, "RPBE": -1.12}}, "rise_of_the_top_from_the_clean_face_eV": {"r²SCAN+rVV10": 0.43, "optB88-vdW": 0.6, "RPBE": 1.38, "signs": "agree"}, "rates": {"about": "By transition-state theory, at kT/h over the highest in free energy of the top and the two sides, with no tunnelling, diffusion or count of equivalent paths. Where two fragments meet, a constant is per site, and is to be multiplied by both coverages. The adsorbate's atoms vibrate harmonically on a rigid slab, with imaginary modes and those under 50 cm⁻¹ raised to that, which understates the entropy of what is loosely bound. They leave out the layer's own vibrations and the entropy of its arrangements.", "°C": [200, 300, 400], "forward": {"rev-vdW-DF2_zero_point_change_to_the_top_eV": -0.13, "rev-vdW-DF2_prefactor_over_the_top_at_300_°C_per_s": "1.2e+13", "log10_rate_constant_per_s": {"rev-vdW-DF2": [8.1, 9.0, 9.7], "r²SCAN+rVV10": [7.8, 8.8, 9.5], "optB88-vdW": [8.0, 8.9, 9.7], "RPBE": [5.7, 7.1, 8.1], "range": [2.4, 1.9, 1.6], "range_without_RPBE": [0.3, 0.2, 0.2]}}, "backward": {"rev-vdW-DF2_zero_point_change_to_the_top_eV": -0.02, "rev-vdW-DF2_prefactor_over_the_top_at_300_°C_per_s": "5.4e+12", "log10_rate_constant_per_s": {"rev-vdW-DF2": [9.2, 9.8, 10.3], "r²SCAN+rVV10": [7.4, 8.4, 9.0], "optB88-vdW": [6.8, 7.9, 8.6], "RPBE": [3.7, 5.3, 6.4], "range": [5.5, 4.5, 3.9], "range_without_RPBE": [2.4, 1.9, 1.7]}}, "from_the_gas": {"about": "Of an ideal gas that is trapped at every collision, and then either leaves or takes this step, on 15 sites a nm². It assumes a free way to where the path begins, which may be a ready hole in the layer, so the real chance may be orders of magnitude lower.", "collisions_per_site_and_s_at_10_Pa": [14000.0, 13000.0, 12000.0], "log10_chance_per_collision_if_the_way_in_is_free": {"rev-vdW-DF2": [0.0, 0.0, 0.0], "r²SCAN+rVV10": [0.0, 0.0, 0.0], "optB88-vdW": [0.0, 0.0, 0.0], "RPBE": [-14.1, -12.4, -11.2], "range": [14.1, 12.4, 11.2], "range_without_RPBE": [0.0, 0.0, 0.0]}}}, "in_rev-vdW-DF2": {"apart": {"N2H4*": "N to 1 Ir (×2)", "NH2*": "N to 2 Ir"}, "along_the_path": {"before": {"eV_against_the_top_on_the_structures_mesh": -0.45, "parting_N1–N4_Å": 1.47, "bonded": "N to 1 Ir (×2)"}, "top": {"eV_against_the_top_on_the_structures_mesh": 0.0, "parting_N1–N4_Å": 2.05, "bonded": "N to 1 Ir (×2)"}, "after": {"eV_against_the_top_on_the_structures_mesh": -0.17, "parting_N1–N4_Å": 2.81, "bonded": "N to 1 Ir (×2)"}}, "at_the_top": {"bonds_to_the_slab_Å": {"N1–Ir(s)": [1.98], "N4–Ir(s)": [1.95]}, "own_bonds_Å": {"N1–H2": 1.03, "N1–H3": 1.02, "N4–H5": 1.03, "N4–H6": 1.02}, "bader_charge_e": -0.01, "bader_charges_e": {"N1": -0.82, "H2": 0.4, "H3": 0.39, "N4": -0.84, "H5": 0.43, "H6": 0.43}, "work_function_eV": {"the_layer_alone": 3.24, "with_it": 3.13}, "wavenumbers_cm-1": "242i 240 277 313 531 539 617 707 727 810 852 953 1330 1422 3237 3305 3394 3440", "to_the_nearest_spectators_Å": ["H6–O(l) 1.84", "H5–O(l) 1.87", "H3–O(l) 2.07"], "structure_Å": "N1 0.00 0.00 1.84; H2 0.76 0.54 2.27; H3 -0.82 -0.12 2.44; N4 0.99 -1.80 1.84; H5 1.82 -1.42 2.31; H6 0.23 -2.22 2.39; Ir(s) -0.34 0.19 -0.10; Ir(s) 1.04 -2.19 -0.07; O(l) -1.46 -2.68 1.86; O(l) 2.76 0.12 1.79; O(l) -2.85 -0.16 2.00"}}, "notes": ["Some of the clean face's values are from a cell of another width."], "doubts": ["The barrier to getting through the layer from the gas has no estimate here, and may be what limits this step."], "run_times": ["a search for a fragment's layers with the learned potential PET-MAD (276 atoms): 7,503 s on 16 vCPUs (AMD EPYC).", "anneals by molecular dynamics, and relaxations with a learned potential, and not DFT (220 atoms): 168 s on one shared H100.", "relaxations with a learned potential, and not DFT (220 atoms): 5 s on one shared H100.", "rev-vdW-DF2 relaxation of a slab in our DFT code, 5 runs (220 atoms): 433 to 1,259 s each on 16 vCPUs (AMD EPYC, Intel Xeon).", "a run of our DFT code that needed more memory (220 atoms): 724 s on 32 vCPUs (AMD EPYC).", "rev-vdW-DF2 single point on a slab in our DFT code, with a search for lower electronic states (220 atoms): 925 s on 60 vCPUs (Intel Xeon).", "a search for a fragment's poses with the learned potential PET-MAD (156 atoms): 227 s on 16 vCPUs (AMD EPYC).", "a search for a step's saddles with the learned potential PET-MAD, 2 runs (156 to 226 atoms): 2,919 to 3,721 s each on 16 vCPUs (AMD EPYC, Intel Xeon).", "a search for a fragment's poses among spectators with the learned potential PET-MAD (226 atoms): 1,538 s on 16 vCPUs (AMD EPYC).", "rev-vdW-DF2 search for a saddle and its ends in our DFT code, with the learned potential PET-MAD choosing the steps (226 atoms): 5,052 s on 16 vCPUs (Intel Xeon).", "rev-vdW-DF2 single point on a slab in our DFT code, with a search for lower electronic states, 2 runs (220 to 226 atoms): 862 to 3,268 s each on 32 vCPUs (AMD EPYC, Intel Xeon).", "r²SCAN+rVV10 single point on a slab in our DFT code, with a search for lower electronic states, 2 runs (220 to 226 atoms): 383 to 532 s each on 32 vCPUs (AMD EPYC).", "optB88-vdW single point on a slab in our DFT code, with a search for lower electronic states, 2 runs (220 to 226 atoms): 193 to 284 s each on 32 vCPUs (Intel Xeon).", "RPBE single point on a slab in our DFT code, with a search for lower electronic states, 2 runs (220 to 226 atoms): 122 to 128 s each on 32 vCPUs (AMD EPYC).", "rev-vdW-DF2 single point on a slab in our DFT code, with a search for lower electronic states (220 atoms): 176 s on 16 vCPUs (AMD EPYC).", "rev-vdW-DF2 force constants of an adsorbate by finite differences in our DFT code (226 atoms): 2,758 s on 16 vCPUs (AMD EPYC)."]}